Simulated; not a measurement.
{"formula": "C22H40N4", "space_group": "P-1", "property": "electric field gradients and quadrupole couplings", "method": {"name": "r²SCAN+rVV10", "program": "dft", "known_error": "In our tests on 74 crystals, 83 quadrupole couplings of various elements lay typically 10% from the measured ones, and within 25% four times in five, though small ones can be far off."}, "notes": ["The gradients are for atoms at rest. Vzz is the tensor's principal value of largest size. A coupling is the size of eQVzz/h, for the isotope's tabulated quadrupole moment Q (Stone, IAEA, INDC(NDS)-0833, 2021). A site's number counts its element's sites in the structure's order.", "Our tests had no ²H, and no ¹⁴N in a molecule. Where water or a CH₃, NH₃ or NH₄ group turns, a measured coupling is an average, and can be far smaller."], "caution": "Some of these results are doubtful; see the notes after them.", "values": {"sites": {"C1": {"Vzz_1e21_V_per_m2": -0.45, "asymmetry": 0.47}, "C2": {"Vzz_1e21_V_per_m2": 1.8, "asymmetry": 0.11}, "C3": {"Vzz_1e21_V_per_m2": 2.77, "asymmetry": 0.23}, "C4": {"Vzz_1e21_V_per_m2": 0.28, "asymmetry": 0.75}, "C5": {"Vzz_1e21_V_per_m2": -0.32, "asymmetry": 0.13}, "C6": {"Vzz_1e21_V_per_m2": 0.58, "asymmetry": 0.96}, "C7": {"Vzz_1e21_V_per_m2": 0.48, "asymmetry": 0.22}, "C8": {"Vzz_1e21_V_per_m2": 2.98, "asymmetry": 0.92}, "C9": {"Vzz_1e21_V_per_m2": -0.52, "asymmetry": 0.42}, "C10": {"Vzz_1e21_V_per_m2": 2.87, "asymmetry": 0.09}, "C11": {"Vzz_1e21_V_per_m2": 0.38, "asymmetry": 0.31}, "H1": {"Vzz_1e21_V_per_m2": 2.73, "asymmetry": 0.03, "isotope": "2H", "quadrupole_coupling_size_MHz": 0.189, "highest_NQR_line_MHz": 0.143}, "H2": {"Vzz_1e21_V_per_m2": 2.6, "asymmetry": 0.04, "isotope": "2H", "quadrupole_coupling_size_MHz": 0.18, "highest_NQR_line_MHz": 0.137}, "H3": {"Vzz_1e21_V_per_m2": 2.73, "asymmetry": 0.02, "isotope": "2H", "quadrupole_coupling_size_MHz": 0.189, "highest_NQR_line_MHz": 0.143}, "H4": {"Vzz_1e21_V_per_m2": 2.65, "asymmetry": 0.04, "isotope": "2H", "quadrupole_coupling_size_MHz": 0.183, "highest_NQR_line_MHz": 0.139}, "H5": {"Vzz_1e21_V_per_m2": 2.72, "asymmetry": 0.02, "isotope": "2H", "quadrupole_coupling_size_MHz": 0.188, "highest_NQR_line_MHz": 0.142}, "H6": {"Vzz_1e21_V_per_m2": 2.7, "asymmetry": 0.03, "isotope": "2H", "quadrupole_coupling_size_MHz": 0.187, "highest_NQR_line_MHz": 0.141}, "H7": {"Vzz_1e21_V_per_m2": 2.76, "asymmetry": 0.02, "isotope": "2H", "quadrupole_coupling_size_MHz": 0.191, "highest_NQR_line_MHz": 0.144}, "H8": {"Vzz_1e21_V_per_m2": 2.69, "asymmetry": 0.03, "isotope": "2H", "quadrupole_coupling_size_MHz": 0.186, "highest_NQR_line_MHz": 0.141}, "H9": {"Vzz_1e21_V_per_m2": 2.96, "asymmetry": 0.13, "isotope": "2H", "quadrupole_coupling_size_MHz": 0.205, "highest_NQR_line_MHz": 0.16}, "H10": {"Vzz_1e21_V_per_m2": 2.72, "asymmetry": 0.03, "isotope": "2H", "quadrupole_coupling_size_MHz": 0.188, "highest_NQR_line_MHz": 0.143}, "H11": {"Vzz_1e21_V_per_m2": 2.78, "asymmetry": 0.02, "isotope": "2H", "quadrupole_coupling_size_MHz": 0.192, "highest_NQR_line_MHz": 0.145}, "H12": {"Vzz_1e21_V_per_m2": 2.73, "asymmetry": 0.03, "isotope": "2H", "quadrupole_coupling_size_MHz": 0.189, "highest_NQR_line_MHz": 0.143}, "H13": {"Vzz_1e21_V_per_m2": 2.85, "asymmetry": 0.02, "isotope": "2H", "quadrupole_coupling_size_MHz": 0.197, "highest_NQR_line_MHz": 0.149}, "H14": {"Vzz_1e21_V_per_m2": 2.56, "asymmetry": 0.05, "isotope": "2H", "quadrupole_coupling_size_MHz": 0.177, "highest_NQR_line_MHz": 0.135}, "H15": {"Vzz_1e21_V_per_m2": 2.8, "asymmetry": 0.02, "isotope": "2H", "quadrupole_coupling_size_MHz": 0.193, "highest_NQR_line_MHz": 0.146}, "H16": {"Vzz_1e21_V_per_m2": 2.8, "asymmetry": 0.02, "isotope": "2H", "quadrupole_coupling_size_MHz": 0.193, "highest_NQR_line_MHz": 0.146}, "H17": {"Vzz_1e21_V_per_m2": 2.83, "asymmetry": 0.02, "isotope": "2H", "quadrupole_coupling_size_MHz": 0.196, "highest_NQR_line_MHz": 0.148}, "H18": {"Vzz_1e21_V_per_m2": 2.73, "asymmetry": 0.01, "isotope": "2H", "quadrupole_coupling_size_MHz": 0.188, "highest_NQR_line_MHz": 0.142}, "H19": {"Vzz_1e21_V_per_m2": 2.61, "asymmetry": 0.06, "isotope": "2H", "quadrupole_coupling_size_MHz": 0.181, "highest_NQR_line_MHz": 0.138}, "H20": {"Vzz_1e21_V_per_m2": 3.47, "asymmetry": 0.17, "isotope": "2H", "quadrupole_coupling_size_MHz": 0.24, "highest_NQR_line_MHz": 0.19}, "N1": {"Vzz_1e21_V_per_m2": -7.66, "asymmetry": 0.15, "Vzz_axis": "at 54° to its shortest bond (to C)", "isotope": "14N", "quadrupole_coupling_size_MHz": 3.78, "highest_NQR_line_MHz": 2.98}, "N2": {"Vzz_1e21_V_per_m2": -7.84, "asymmetry": 0.24, "Vzz_axis": "at 89° to the line to its nearest atom, an H", "isotope": "14N", "quadrupole_coupling_size_MHz": 3.88, "highest_NQR_line_MHz": 3.14}}}, "structure": {"cell": {"a": 6.338, "b": 7.64, "c": 11.317, "alpha": 85.09, "beta": 76.1, "gamma": 73.85}, "sites": [["C", "2i", -0.0205, 0.3821, 0.2279], ["C", "2i", 0.0213, 0.8223, 0.3138], ["C", "2i", 0.0724, 0.9048, 0.1053], ["C", "2i", 0.1555, 0.9902, 0.8844], ["C", "2i", 0.1627, 0.7351, 0.4052], ["C", "2i", 0.1672, 0.3581, 0.1133], ["C", "2i", 0.2422, 0.4957, 0.7949], ["C", "2i", 0.2285, 0.8961, 0.9826], ["C", "2i", 0.3254, 0.8438, 0.416], ["C", "2i", 0.3846, 0.2278, 0.1339], ["C", "2i", 0.471, 0.7607, 0.5064], ["H", "2i", 0.0422, 0.7523, 0.7388], ["H", "2i", 0.068, 0.0359, 0.6597], ["H", "2i", 0.0294, 0.4384, 0.2996], ["H", "2i", 0.1113, 0.2466, 0.6821], ["H", "2i", 0.0511, 0.7238, 0.4945], ["H", "2i", 0.1144, 0.3063, 0.0409], ["H", "2i", 0.2248, 0.3602, 0.8273], ["H", "2i", 0.1969, 0.491, 0.0823], ["H", "2i", 0.2721, 0.9835, 0.7967], ["H", "2i", 0.2265, 0.9827, 0.4427], ["H", "2i", 0.2954, 0.5534, 0.8643], ["H", "2i", 0.2562, 0.5958, 0.3771], ["H", "2i", 0.3773, 0.4782, 0.7129], ["H", "2i", 0.3575, 0.0938, 0.1649], ["H", "2i", 0.3671, 0.7454, 0.5969], ["H", "2i", 0.4211, 0.3745, 0.5218], ["H", "2i", 0.4194, 0.1555, 0.4852], ["H", "2i", 0.4323, 0.8566, 0.3257], ["H", "2i", 0.4393, 0.2785, 0.2065], ["H", "2i", 0.472, 0.7355, 0.0563], ["N", "2i", 0.1616, 0.8159, 0.192], ["N", "2i", 0.4392, 0.7922, 0.976]], "relaxed_in": "r²SCAN+rVV10", "starting_structure": "a measured one from the Crystallography Open Database"}, "ground_state": {"method": "r²SCAN+rVV10", "program": "dft", "energy_above_hull_meV_per_atom": 94, "magnetic_order": "none"}, "notes_on_the_results": {"notes": ["By Löwdin's projections, N1's p orbital along the axis of Vzz holds 1.58 electrons, and the two across it 1.18 each on average; N2's p orbital along the axis of Vzz holds 1.60 electrons, and the two across it 1.23 each on average. These counts move charge from anions to cations, so they compare only between sites with like neighbours, and to about 0.03 electron. In our tests such counts followed large changes of a gradient, but not always those of about 10%.", "Where the asymmetry is near 1, Vzz's sign and axis say little.", "The remaining notes are on the crystal's structure and ground state.", "Its volume ends 8% smaller than in the measured structure from which it began. The calculation leaves out thermal and zero-point expansion.", "In our tests on crystals of molecules, so narrow a gap in r²SCAN+rVV10 was typically 25 to 40% narrower than HSE06's, which may itself be too narrow."]}, "run_times": {"this_property": ["r²SCAN+rVV10 single point with electric field gradients (66 atoms, 90 k-points): 19 s on 16 vCPUs (AMD EPYC).", "r²SCAN+rVV10 single point (66 atoms, 90 k-points): 22 s on 16 vCPUs (AMD EPYC).", "Together these used 11 vCPU-minutes."]}}